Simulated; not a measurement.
{"material": "amorphous Ge₄₂S₅₈", "nominal_atomic_percent": {"Ge": 42.0, "S": 58.0}, "how_its_cells_were_made": "A learned potential (a NEP) cooled 6 melts of about 100 atoms (starting temperature 1200 K) at 0.7 K/ps, under 0.3 GPa, and another, PET-MAD, annealed them. VASP, in r²SCAN+rVV10 without spin, then relaxed each glass's atoms and volume at 0 K. The melts were cooled under a load, which was chosen to bring six trial glasses near their measured densities. So fast a quench leaves more disorder than a real glass has, and the composition may really crystallise or unmix.", "cell": "Number 1 of 6. One cell's values scatter about the glass's.", "atoms_in_the_cell": {"Ge": 42, "S": 58}, "structure": {"method": "A learned potential's quench, last relaxed in r²SCAN+rVV10 by our DFT code.", "cubic_cell_side_angstrom": 13.673, "positions_angstrom": {"Ge": [[4.08, 4.86, 4.92], [1.98, 2.9, 6.89], [7.26, 6.95, 7.1], [9.78, 0.84, 3.77], [2.6, 7.44, 10.25], [6.78, 0.86, 13.15], [5.79, 9.94, 6.75], [4.07, 11.65, 0.04], [10.5, 5.61, 12.81], [7.46, 3.34, 3.66], [8.65, 7.04, 1.49], [1.55, 8.06, 4.63], [4.67, 4.35, 9.23], [13.39, 11.0, 1.12], [12.43, 4.29, 5.63], [3.27, 11.12, 5.28], [2.03, 8.45, 7.25], [8.63, 9.64, 8.98], [0.7, 12.43, 6.63], [13.63, 5.17, 8.65], [13.32, 13.34, 12.78], [9.16, 12.21, 6.49], [11.17, 5.0, 2.36], [11.88, 2.62, 13.58], [4.2, 2.47, 2.08], [11.59, 11.46, 4.39], [6.23, 12.88, 11.29], [3.87, 2.01, 9.82], [11.77, 10.7, 7.99], [8.96, 3.84, 7.1], [2.66, 9.64, 13.46], [3.57, 5.3, 11.24], [4.91, 5.0, 13.51], [5.94, 8.55, 0.27], [5.53, 5.12, 6.97], [7.25, 13.5, 1.78], [0.99, 4.83, 13.36], [13.22, 9.26, 11.07], [7.62, 2.49, 10.18], [8.84, 8.47, 12.12], [2.56, 1.53, 12.09], [6.0, 11.45, 2.65]], "S": [[2.21, 4.89, 7.8], [9.28, 6.01, 7.27], [6.71, 7.73, 12.05], [10.45, 3.01, 1.61], [2.97, 4.56, 0.97], [0.6, 7.54, 9.11], [2.06, 9.55, 11.26], [12.71, 6.17, 6.69], [12.49, 11.16, 12.73], [9.63, 10.62, 5.0], [6.77, 4.51, 10.22], [3.95, 12.56, 2.01], [11.31, 0.57, 12.97], [9.4, 13.03, 2.04], [7.1, 8.05, 9.08], [2.44, 10.86, 7.42], [6.01, 0.94, 9.55], [7.58, 11.33, 7.91], [6.2, 10.78, 0.07], [0.75, 0.33, 11.03], [1.01, 9.2, 1.19], [9.61, 6.3, 3.37], [0.3, 2.72, 0.52], [5.42, 4.56, 3.1], [8.25, 0.24, 5.61], [8.49, 1.96, 12.15], [3.34, 2.74, 5.13], [10.77, 12.66, 7.98], [1.72, 4.01, 11.21], [10.42, 3.26, 5.48], [7.22, 8.49, 5.52], [5.17, 2.47, 13.52], [8.48, 5.33, 0.06], [5.34, 11.92, 5.39], [10.27, 7.06, 11.14], [0.68, 13.0, 1.11], [9.02, 10.41, 11.05], [3.84, 7.85, 0.37], [3.64, 9.09, 4.45], [3.88, 8.01, 8.5], [12.95, 10.45, 6.04], [11.91, 6.32, 0.71], [11.39, 3.89, 11.78], [13.33, 10.98, 9.5], [10.51, 8.87, 8.08], [9.4, 2.45, 8.79], [2.24, 5.92, 4.28], [6.31, 1.37, 3.22], [11.9, 10.2, 2.58], [9.46, 8.93, 0.53], [13.47, 2.51, 6.55], [13.03, 4.71, 3.52], [6.64, 7.68, 2.18], [6.9, 3.36, 6.28], [11.92, 13.59, 4.41], [2.57, 1.16, 8.15], [3.9, 12.78, 11.82], [1.72, 12.45, 4.5]]}}, "density": {"method": "The volume that VASP's r²SCAN+rVV10 gave after the learned potential's quench.", "known_error": "It was about 4% under the measured density in 32 chalcogenide glasses and films.", "g_per_cm3": 3.19}, "thermal_conductivity": {"method": "Calculated by the harmonic theory of Allen and Feldman, in r²SCAN+rVV10 without spin, by our plane-wave PAW DFT code. That relaxed the cell's atoms again at its volume, to 0.003 eV/Å, and found its force constants by perturbation theory, at 300 eV and Γ. They were interpolated to 4×4×4 wavevectors, with the long-ranged forces of the Born charges. A mode's diffusivity sums its couplings to the others by the heat flux, and we gave that sum's delta function a Gaussian's standard deviation of 0.57 meV, which is four spacings of the lower half of the modes. The modes have Bose–Einstein statistics, and the structure is frozen at every temperature. Anharmonicity, the long free paths of sound waves, any electrons' heat and a film's interfaces are left out.", "known_error": "It usually reads low, and it failed its check on changes. For about 35 chalcogenide glasses and films at room temperature, it gave a median of about 0.75 of the measured value, and 0.6 to 1.15 for eight in ten. Most bulk selenides read about 0.7, as did Ge₂Sb₂Te₅, the best-measured film, while one laboratory's films and two Te-rich glasses mostly read high. It followed the changes among bulk Ge–Ga–Se glasses, but among like tellurides it did worse than assuming none. Other temperatures are unchecked, and many such glasses soften or crystallise below 600 K.", "at_300_k_w_per_m_k": 0.252, "along_x_y_and_z_at_300_k_w_per_m_k": [0.272, 0.204, 0.281], "by_temperature_w_per_m_k": {"100 K": 0.201, "150 K": 0.227, "200 K": 0.24, "250 K": 0.248, "300 K": 0.252, "400 K": 0.257, "500 K": 0.26, "600 K": 0.261}}, "dielectric_response": {"method": "Perturbation theory in r²SCAN+rVV10 by our DFT code, on one shifted k-point, with the ions' part from the harmonic modes at Γ. One soft mode can dominate that part in a cell.", "known_error": "These weren't checked against measurements, and defect levels in a quenched cell's gap can inflate them. In 99 chalcogenide cells the electronic constant was a median 6% above that of a method in VASP, and the static one 9%.", "electronic_dielectric_constant": 6.46, "static_dielectric_constant": 11.9, "mean_born_charges_e": {"Ge": 2.27, "S": -1.64}}, "run_times": ["r²SCAN+rVV10 relaxation, perturbation theory with a field and Allen–Feldman sums in our DFT code (100 atoms): 567 s on 16 vCPUs (AMD EPYC)."]}